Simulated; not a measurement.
{"formula": "Ga5As3S3", "space_group": "Pmm2", "property": "lattice thermal conductivity", "of": {"temperature_K": 600}, "method": {"name": "the phonons' Boltzmann equation with three-phonon, four-phonon and isotope scattering, and wave-like tunnelling between branches, on forces from r²SCAN", "program": "The DFT code, phono3py 4.13 and FourPhonon 1.3, with our own scripts for the force constants", "known_error": "In our test of r²SCAN near 300 K on 44 crystals that are bonded in three dimensions, it lay typically 13% above single crystals' measured values and 50% above polycrystals', and one in ten was off by a factor of 2."}, "notes": ["The crystal is taken as perfectly ordered, and any mixing of its elements on one kind of site, as in a solid solution, would usually lower the conductivity, and greatly if their masses differ widely.", "The conductivity is a mean over directions, for the perfect lattice as it is at 0 K, whether or not that survives to this temperature.", "The force constants were fitted to the forces in 128 randomly displaced supercells, with Born charges found by perturbation theory with r²SCAN.", "The strongest bonds set the cubic forces' share, which says little of a loosely held atom.", "The carriers' medians are weighted by the heat that each mode carries, and that of the free path needn't be the product of the other two. These medians follow whichever modes still carry the heat, so more scattering can raise them.", "The carriers' speed along a direction is only its part that way, and the figures that name no direction are of the mean.", "Branches are counted from the lowest at each wavevector.", "The phonons' mesh has 825 wavevectors, and a listed mode's share of the heat is that of all its equivalent wavevectors together. The modes nearest Γ also stand for the longer waves that the mesh misses, so their shares, and those of the lowest frequencies, depend on the mesh. The four-phonon rates are sampled at random, so the lifetime and share of a mode that is scattered mostly that way can be far off.", "Tunnelling between branches is in the conductivity, and is left out of the shares of the heat and of the medians.", "An element's sites are numbered in the order in which the structure lists them.", "Wavevectors q are in the reciprocal axes of the conventional cell.", "The remaining notes are on the crystal's structure and ground state.", "The gap in r²SCAN is typically 20 to 30% too narrow, by our tests."], "structure": {"cell": {"a": 3.884, "b": 11.606, "c": 5.577}, "sites": [["Ga", "1a", 0, 0, 0], ["Ga", "2g", 0, 0.3454, 0.0274], ["Ga", "2h", 0.5, 0.1748, 0.5042], ["As", "1c", 0.5, 0, 0.2597], ["As", "2g", 0, 0.1767, 0.7627], ["S", "1b", 0, 0.5, 0.7964], ["S", "2h", 0.5, 0.3401, 0.2738]], "relaxed_in": "r²SCAN", "starting_structure": "a calculated one, made by putting other elements into a structure from the Materials Project or the Crystallography Open Database and relaxing it with the learned potential PET-OMat"}, "values": {"conductivity_W_per_m_K": 6.0, "conductivity_by_axis_W_per_m_K": {"a": 8.7, "b": 3.5, "c": 5.7}, "isotopically_pure_conductivity_W_per_m_K": 6.0, "conductivity_in_100_nm_grains_W_per_m_K": 3.5, "conductivity_by_axis_within_one_100_nm_grain_W_per_m_K": {"a": 5.5, "b": 2.0, "c": 2.9}, "frequency_below_which_heat_is_carried_in_100_nm_grains_cm-1": {"50%": 63, "90%": 118}, "percent_of_heat_by_the_lowest_three_branches_in_100_nm_grains": 57, "lattice_thermal_diffusivity_mm2_per_s": 3.4, "isochoric_heat_capacity_MJ_per_m3_K": 1.77, "heat_carriers": {"median_free_path_nm": 67, "median_speed_km_per_s": 2.3, "median_lifetime_ps": 25, "percent_of_heat_capacity_that_carries_half_the_heat": 0.96}, "heat_carriers_along_the_best_direction": {"median_speed_km_per_s": 2.0, "median_lifetime_ps": 19, "percent_of_heat_capacity_that_carries_half_the_heat": 0.89}, "heat_carriers_along_the_worst_direction": {"median_speed_km_per_s": 1.5, "median_lifetime_ps": 30, "percent_of_heat_capacity_that_carries_half_the_heat": 0.29}, "frequency_below_which_heat_is_carried_cm-1": {"50%": 45, "90%": 102}, "percent_of_heat_by_frequency_cm-1": {"0 to 20": 11, "20 to 40": 33, "40 to 60": 21, "60 to 80": 16, "80 to 100": 8, "100 to 120": 5, "120 to 140": 2, "over 140": 4}, "percent_of_heat_by_branch": {"1": 29, "2": 22, "3": 21, "4": 5, "5": 4, "6": 3, "7 to 33": 16}, "modes_that_carry_the_most_heat": [{"branch": 3, "at": "q = (0, 0, 1/11)", "equivalent_wavevectors": 2, "frequency_cm-1": 23, "speed_km_per_s": 4.2, "lifetime_ps": 160, "percent_of_heat": 3.4}, {"branch": 1, "at": "q = (1/15, 1/5, 1/11)", "equivalent_wavevectors": 8, "frequency_cm-1": 22, "speed_km_per_s": 2.3, "lifetime_ps": 120, "percent_of_heat": 2.4}, {"branch": 3, "at": "q = (1/15, 1/5, 1/11)", "equivalent_wavevectors": 8, "frequency_cm-1": 42, "speed_km_per_s": 4.2, "lifetime_ps": 34, "percent_of_heat": 2.4}, {"branch": 2, "at": "q = (0, 1/5, 1/11)", "equivalent_wavevectors": 4, "frequency_cm-1": 20, "speed_km_per_s": 2.5, "lifetime_ps": 160, "percent_of_heat": 2.2}, {"branch": 1, "at": "q = (1/15, 1/5, 0)", "equivalent_wavevectors": 4, "frequency_cm-1": 21, "speed_km_per_s": 2.7, "lifetime_ps": 130, "percent_of_heat": 2.1}, {"branch": 3, "at": "q = (0, 1/5, 0)", "equivalent_wavevectors": 2, "frequency_cm-1": 28, "speed_km_per_s": 4.6, "lifetime_ps": 73, "percent_of_heat": 2.0}, {"branch": 3, "at": "q = (1/15, 0, 1/11)", "equivalent_wavevectors": 4, "frequency_cm-1": 40, "speed_km_per_s": 5.0, "lifetime_ps": 31, "percent_of_heat": 1.6}, {"branch": 3, "at": "q = (1/15, 1/5, 0)", "equivalent_wavevectors": 4, "frequency_cm-1": 34, "speed_km_per_s": 4.1, "lifetime_ps": 42, "percent_of_heat": 1.5}], "heat_capacity_weighted_anharmonic_linewidth_percent_of_frequency": 2.2, "cubic_forces_at_classical_thermal_displacements_percent_of_harmonic": 24, "four_phonon_percent_of_heat_carrying_phonons_scattering": 18, "tunnelling_percent_of_conductivity": 3}, "ground_state": {"method": "r²SCAN", "program": "dft", "energy_above_hull_meV_per_atom": 20, "magnetic_order": "none"}, "notes_on_the_results": {"notes": ["The conductivity would be 26% higher without four-phonon scattering, and 1% lower in the relaxation-time approximation.", "Our own correction for the longest sound waves, which phono3py's mesh samples poorly, gives 12% of the conductivity.", "The grains' walls are taken to scatter every phonon. The conductivity in grains includes 0.15 W/(m K) of tunnelling, which was calculated again with the walls' scattering added to the modes' widths. The values by axis within one grain include tunnelling.", "By the fitted force constants, the lowest optical mode at Γ is 51 cm⁻¹, moving the atoms mostly along a, with 59% of its kinetic energy on Ga (32% on Ga2 and 27% on Ga3), 28% on As (28% on As2) and 13% on S (13% on S2); and the lowest mode of the waves that double the cell, at q = (0, 1/2, 0), is 20 cm⁻¹, moving the atoms mostly along a, with 53% of its kinetic energy on Ga (24% on Ga3 and 16% on Ga2) and 40% on As (26% on As2 and 14% on As1). Under 40 cm⁻¹ the fit can be off by tens of cm⁻¹, and can hide a weak instability. A mode can be low because its atoms are heavy, so these shares needn't show which atom is held most loosely.", "A separate calculation of its harmonic spectrum, by frozen waves, found no imaginary mode at its own wavevectors."]}, "run_times": {"this_property": ["Drawing of randomly displaced supercells: 1 s on 4 vCPUs (AMD EPYC).", "r²SCAN single point, 128 runs: from 7 s (33 atoms, 12 k-points) to 27 s (55 atoms, 2×2×2 k-mesh) on 16 vCPUs (AMD EPYC), summing to 32 min.", "r²SCAN single point, 4 runs (33 atoms, 10 k-points): 21 to 24 s each on 4 vCPUs (AMD EPYC), summing to 89 s.", "r²SCAN DFPT permittivity and Born charges with their ground state (11 atoms, 100 k-points, further k-points of its own for the field's response): 81 s on 16 vCPUs (AMD EPYC).", "phono3py and FourPhonon, phonon Boltzmann transport with three-phonon scattering and randomly sampled four-phonon processes, after a fit of force constants to given forces (11 atoms, 825 three-phonon q-points): 3.4 min on 16 vCPUs (AMD EPYC).", "Together these used 9.8 vCPU-hours."]}}